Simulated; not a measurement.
{"formula": "BaGaF6", "space_group": "R-3m", "property": "band gap", "method": {"name": "HSE06, without phonons or spin–orbit coupling", "program": "dft", "known_error": "In our tests HSE06 and r²SCAN disagreed on which magnets are half-metals, as on Co₂MnSi and Co₂FeSi, and we have no test of one spin's gap against measurement."}, "notes": ["HSE06 exaggerates a metal's splitting of the spins, and can make a half-metal of one that really has no such gap, or no moments.", "The calculation keeps the crystal's symmetry, so it could miss a gap that needs orbitals or charges to order, or atoms to pair.", "The remaining notes are on the crystal's structure and ground state.", "r²SCAN can give a metal moments that are too large, or that the real one lacks, and can choose the wrong order."], "caution": "The crystal's structure or ground state is in some doubt; see the notes after the results.", "values": {"band_gap_eV": 0.0, "gap_of_one_spin_eV": 9.68, "sizes_of_the_largest_moments_within_atomic_spheres_μB": {"F": 0.17}}, "structure": {"cell": {"a": 7.328, "c": 7.281}, "sites": [["Ba", "3a", 0, 0, 0], ["Ga", "3b", 0, 0, 0.5], ["F", "18h", 0.1175, 0.8825, 0.6585]], "relaxed_in": "r²SCAN", "starting_structure": "a calculated one from the Alexandria database"}, "ground_state": {"method": "r²SCAN", "program": "dft", "energy_above_hull_meV_per_atom": 96, "band_gap_eV": 0.0, "magnetic_order": "ferromagnetic", "kind_of_order_is_decided_in_this_method": false}, "notes_on_the_results": {"notes": ["The bands touch, cross or nearly do, so any gap is under 0.05 eV.", "The band edges aren't followed once the gap has closed, so how far the bands overlap or have crossed is unknown.", "It is a half-metal in HSE06: the majority spin has a gap of 9.68 eV, with the Fermi level about 1.1 eV above the gap's lower edge.", "In r²SCAN it is a half-metal too.", "The remaining notes are on the crystal's structure and ground state.", "The magnetic order is undecided, since the lowest states are too close to rank with confidence.", "The crystal's carriers and moments are those of holes in its anions' p bands. A functional without exact exchange spreads such holes too far, and so can a hybrid on the same symmetric structure. A real crystal would probably trap them, on single anions or in bonds between two, and not be a magnetic metal."]}, "run_times": {"this_property": ["HSE06 single point with band energies, 2 runs (8 atoms, 175 k-points, spin-polarised): 48 s (bands at 14 k-points) and 53 s (bands at 9 k-points) on 16 vCPUs (AMD EPYC)."]}}